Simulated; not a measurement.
{"formula": "Sc2Co2Al", "space_group": "Immm", "property": "magnetic moments under pressure", "method": {"name": "r²SCAN, from cells of slightly less and more volume with the shape and atoms relaxed, at 0 K", "program": "dft", "known_error": "In our tests of r²SCAN on three strongly magnetic metals, the net moment's fall with pressure was within 12% of the measured one in two of them, but three times too small in YFe₂, and in 29 crystals whose d ln m/d ln V was 1 or more, another meta-GGA found no magnetic order in half, and typically differed by a factor of two in the rest."}, "notes": ["The remaining notes are on the crystal's structure and ground state.", "r²SCAN puts the magnetic metals Cr, Fe and Co too low in energy beside many of their compounds, so one that has been made can seem unstable, most of all where that element is among its competing phases.", "r²SCAN can give a metal moments that are too large, or that the real one lacks, and can choose the wrong order."], "caution": "The crystal's structure or ground state is in some doubt; see the notes after the results.", "structure": {"cell": {"a": 4.043, "b": 5.167, "c": 7.607}, "sites": [["Sc", "4i", 0, 0, 0.2928], ["Co", "4g", 0, 0.2822, 0], ["Al", "2b", 0, 0.5, 0.5]], "relaxed_in": "r²SCAN", "starting_structure": "a calculated one from the Open Quantum Materials Database"}, "values": {"log_moment_slope_with_log_volume": 3.28, "hydrostatic_bulk_modulus_GPa": 112}, "ground_state": {"method": "r²SCAN", "program": "dft", "energy_above_hull_meV_per_atom": 37, "magnetic_order": "antiferromagnetic", "kind_of_order_is_decided_in_this_method": false}, "notes_on_the_results": {"notes": ["With 2% less and more volume (steps of 0.02 in ln V), and the shape and atoms relaxed, in the same magnetic order, the pressure changes by +2.33 and −2.15 GPa, which is a bulk modulus of 112 GPa. Each 1% of volume changes a by 0.29%, b by 0.29% and c by 0.42%.", "The integral of the spin density's size, which is 0.48 μB per atom, changes by −6.48% when squeezed and by +6.65% when stretched, so d ln m/d ln V is 3.28.", "The remaining notes are on the crystal's structure and ground state.", "The magnetic order is undecided, since the lowest states are too close to rank with confidence."]}, "run_times": {"this_property": ["r²SCAN relaxation in a fixed cell, 6 runs (10 atoms, 560 k-points, spin-polarised): from 17 s (1 step) to 27 s (4 steps) on 16 vCPUs (AMD EPYC), summing to 2.2 min."]}}